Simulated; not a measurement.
{"formula": "Co2Ni2Ir", "space_group": "C2/m", "property": "optical response and colour of a metal", "method": {"name": "r²SCAN", "program": "dft", "known_error": "In our tests on 21 metals, its reflectance near 633 nm missed the measured one by 4 percentage points in the median, but by 19 to 28 in copper, TiN and AuAl₂, and in an earlier test by 38 in VN."}, "notes": ["The spectrum is that of independent particles, without local fields or spin–orbit coupling. The free electrons' damping isn't calculated, but taken as 0.1 eV. The transitions between bands are smeared by 0.1 eV, and their lifetimes, which would smooth peaks and dips, are left out.", "A reflectance is a flat surface's at normal incidence, and the colour is that of its mirror reflection in daylight. They and ε are means over polarisations. The film is free-standing and has that mean ε, and the sunlight is AM1.5G. The sphere is far smaller than the wavelength, and a value for a range is a mean over photon energy.", "These are the figures of the magnetic order that is given, and can change much with that order. The plasma energy and colour can be far off if the moments are false.", "The lowest plasmon is taken as the first energy at which ε₁ rises through zero with an ε₂ under 2, or under 5 if that zero is sharp.", "The remaining notes are on the crystal's structure and ground state.", "r²SCAN puts the magnetic metals Cr, Fe and Co too low in energy beside many of their compounds, so one that has been made can seem unstable, most of all where that element is among its competing phases.", "The magnetic orders were compared without spin–orbit coupling, which is strong on Ir, and can change which is lowest.", "r²SCAN can give a metal moments that are too large, or that the real one lacks, and can choose the wrong order."], "structure": {"cell": {"a": 7.942, "b": 3.629, "c": 5.6, "beta": 134.39}, "sites": [["Co", "4i", 0.4017, 0, 0.2078], ["Ni", "4i", 0.1983, 0, 0.6004], ["Ir", "2a", 0, 0, 0]], "relaxed_in": "r²SCAN", "starting_structure": "a calculated one from the Alexandria database"}, "values": {"unscreened_plasma_energy_of_free_electrons_eV": 5.12, "least_unscreened_plasma_energy_over_polarisations_eV": 4.93, "polarisation_of_plasmon_and_onset": "none, as they are those of the mean ε", "lowest_plasmon_eV": null, "interband_onset_eV": null, "reflectance_percent": {"450 nm": 63, "550 nm": 64, "633 nm": 66, "650 nm": 66}, "permittivity_at_633_nm": {"ε1": -9.7, "ε2": 27}, "interband_ε2": {"0.5 eV": 121, "0.75 eV": 73, "1 eV": 55, "1.25 eV": 46, "1.5 eV": 35, "2 eV": 27, "3 eV": 18, "5 eV": 5.6}, "plasmonic_quality_−ε1/ε2_at_633_nm": 0.35, "colour_CIELAB": {"L*": 84, "a*": 1, "b*": 1, "C*": 1}, "sunlight_absorbed_by_an_opaque_piece_percent": 30, "daylight_through_a_10_nm_film_percent": 16, "width_of_hyperbolic_range_eV": 0.0, "absorption_of_a_small_sphere_in_water_um2_per_um3": {"400 to 700 nm": 11, "700 to 1350 nm": 3.3}, "mean_interband_ε2_from_800_to_2500_nm": 61}, "ground_state": {"method": "r²SCAN", "program": "dft", "energy_above_hull_meV_per_atom": 37, "magnetic_order": "ferromagnetic"}, "notes_on_the_results": {"notes": ["The free electrons' plasma energy is 5.12 eV (5.2 along b, 5.2 at 26° from a and 4.9 at 18° from c). The mean ε₁ first rises through zero at 10.00 eV, but with an ε₂ of 2.7 that is too damped to count as a plasmon. With such a loss a zero counts only if its width is under a fifth of its energy, and this one's width is more than that energy. The mean ε has no plasmon up to 24 eV.", "The mean ε₂ of the transitions between bands is already over 1 at 0.3 eV, the lowest energy that is looked at, so no onset is given.", "At 633 nm, depending on the polarisation, the reflectance runs from 64 to 66%, a contrast of 2 points.", "The absorption of a small sphere of it in water has no strong, clear peak between 0.5 and 5 eV, but rises to 95 μm² per μm³ by 5 eV. The sphere's plasmon needs ε₁ near −3.5 and a small ε₂."]}, "run_times": {"this_property": ["r²SCAN single point with independent-particle optics (5 atoms, 1,620 k-points, 810-point k-mesh for the optics, 93 bands, k·p interpolation between the k-points, spin-polarised): 76 s on 16 vCPUs (AMD EPYC)."]}}